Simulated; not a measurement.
{"formula": "PrHIBr", "space_group": "P-3m1", "property": "effective masses", "method": {"name": "r²SCAN+rVV10 without spin–orbit coupling or phonons, as the bare bands' conductivity masses, averaged over each edge's carriers at 300 K", "program": "Our DFT code and BoltzTraP2 26.3.1", "known_error": "We have no test with 4f electrons in the core, and in our tests against HSE06 with spin–orbit coupling, r²SCAN's mean masses were 8% off for the electrons of 12 semiconductors and 13% off for the holes of nine, which were mostly too light."}, "notes": ["A carrier's mass is the harmonic mean over directions.", "The distance to the next band is the least at one k-point, among the states within 0.1 eV of the edge.", "Spin–orbit coupling on its heavy atoms can change the masses markedly.", "Real 4f levels, which are left out, can lie within the gap, and then take the place of a band edge.", "Coordinates of k are in the reciprocal axes of the conventional cell.", "The remaining notes are on the crystal's structure and ground state.", "Pr is calculated as trivalent, with its 4f electrons held in the core, so their moment and levels are left out. Its PAW file is pslibrary's, regenerated with an added f projector that was set by agreement with VASP.", "The gap in r²SCAN+rVV10 is usually too narrow, but the 4f levels that are left out, above all Pr's and Tb's, can really lie inside a wide gap, and make the real one narrower still.", "With spin–orbit coupling a gap in r²SCAN+rVV10 is usually too narrow, so it needn't be nearer the real one than the gap without.", "The ground state's values with spin–orbit coupling are our DFT code's without it, plus the changes that VASP finds in r²SCAN, since our DFT code can't add it with our PAW files that hold 4f electrons in the core."], "caution": "The crystal's structure or ground state is in some doubt; see the notes after the results.", "values": {"electron_mass_mₑ": 1.4, "electron_masses_by_direction_mₑ": {"in the ab plane": 1.7, "along c": 1.0}, "electron_density_of_states_mass_mₑ": 5.1, "effective_density_of_conduction_states_at_300_K_per_cm3": 2.9e+20, "conduction_bottom_at": "near k = (0, 0.17, 0.03)", "distance_to_the_next_conduction_band_eV": 0.13, "hole_mass_mₑ": 1.6, "hole_masses_by_direction_mₑ": {"in the ab plane": 1.3, "along c": 2.6}, "hole_density_of_states_mass_mₑ": 2.4, "effective_density_of_valence_states_at_300_K_per_cm3": 9.5e+19, "valence_top_at": "near k = (0.04, 0.01, 0)", "distance_to_the_next_valence_band_eV": 0.1}, "structure": {"cell": {"a": 4.088, "c": 14.781}, "sites": [["Pr", "2c", 0, 0, 0.2337], ["H", "2d", "1/3", "2/3", 0.2361], ["I", "2d", "1/3", "2/3", 0.6171], ["Br", "2d", "1/3", "2/3", 0.8962]], "relaxed_in": "r²SCAN+rVV10", "starting_structure": "a calculated one from the Open Quantum Materials Database"}, "ground_state": {"method": "r²SCAN+rVV10", "program": "our DFT code", "energy_above_hull_meV_per_atom": 3, "magnetic_order_without_4f_moments": "none"}, "notes_on_the_results": {"notes": ["The conduction band comes within 0.02 eV of its bottom at a point near k = (0.1, 0.11, 0.02) too.", "The remaining notes are on the crystal's structure and ground state.", "The ground state's band edges weren't searched for again with spin–orbit coupling, so its gap with that may be too wide."]}, "run_times": {"this_property": ["Our DFT code, r²SCAN+rVV10 single point with band energies, 2 runs (8 atoms, 72 k-points): 5 s (bands at 2 k-points) and 16 s (bands at 36 k-points) on 4 vCPUs (Intel Xeon).", "Our DFT code, r²SCAN+rVV10 single point with band energies, 4 runs (8 atoms, 72 k-points): from 8 s to 16 s (both of those: bands at 320 k-points) on 16 vCPUs (Intel Xeon), summing to 46 s.", "BoltzTraP2, band interpolation and Boltzmann transport (8 atoms, 12 bands, 392 irreducible k-points): 5 s on 4 vCPUs (AMD EPYC).", "Together these used 14 vCPU-minutes."]}}